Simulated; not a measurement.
{"formula": "EuAlTaO5", "space_group": "C2/c", "property": "relaxed structure and formation energy", "method": {"name": "r²SCAN", "program": "dft", "known_error": "On oxides and halides in our tests, it missed measured formation enthalpies by 0.07 eV per atom and volumes by 1% on average. Its competing phases and elements may have used any of our builds. Put on one zero, their energies agreed within 0.13 meV per atom in nine of ten, but about one magnetic run in fifty ended in another state."}, "notes": ["A learned potential took the relaxation's first steps, and DFT finished it. No distortion of lower symmetry was looked for, except any that an order of spins or orbitals brings, so the crystal may be unstable against one.", "The values with spin–orbit coupling rest on a further run, with no atom moved and the spins started along c. All the others leave it out.", "The hull is built from a list of measured and predicted phases of these elements, in the same method. Most of those were relaxed by a learned potential and then loosely by DFT, which in a few left the potential's cell as it was.", "In our tests the cohesive energies of 22 transition metals missed by 0.4 eV per atom on average, and a compound carries its elements' errors in proportion.", "A label such as O1 counts that element's sites, in the structure's order.", "Our list of phases has no other structure of this formula, so none was compared.", "r²SCAN can make the volume of a compound of divalent Eu 5% too small.", "Its two gaps alone don't show whether spin–orbit coupling has inverted the bands.", "With spin–orbit coupling a gap in r²SCAN is usually too narrow, unless the bands are inverted, so it needn't be nearer the real one than the gap without.", "r²SCAN can choose the wrong magnetic order, or give one to a crystal that really has none."], "caution": "Some of these results are doubtful; see the notes after them.", "values": {"formation_energy_eV_per_atom": -3.298, "energy_above_hull_meV_per_atom": 11, "cohesive_energy_eV_per_atom": 6.79, "band_gap_eV": 0.29, "gap_is_direct": true, "least_direct_gap_eV": 0.29, "density_g_per_cm3": 6.92, "volume_Å3_per_atom": 13.19, "magnetic_order": "ferromagnetic", "kind_of_order_is_decided_in_this_method": false, "net_moment_μB_per_formula_unit": 7.0, "formation_energy_with_spin_orbit_eV_per_atom": -3.296, "band_gap_with_spin_orbit_eV": 0.05, "dimensions_of_bonding": 3, "is_polar": false, "nearest_neighbours_Å": {"Al–O": 1.76, "Ta–O": 1.95, "Eu–O": 2.42}, "neighbours": {"Eu": "9 O (7 at 2.42 to 2.71 and 2 at 3.48 Å) and 1 Al at 3.22 Å [2 more O at 3.70 Å]", "Al": "4 O (2 at 1.76 and 2 at 1.77 Å) [AlO₄ tetrahedron, angles 102 to 113°]", "Ta": "6 O (2 at 1.95, 2 at 1.99 and 2 at 2.02 Å) [TaO₆ octahedron]", "O1": "2 Ta at 1.95 Å (145° apart) and 1 Eu at 2.42 Å", "O2": "1 Al at 1.77 Å, 1 Ta at 2.02 Å (Al–O–Ta 128°) and 2 Eu at 2.55 and 2.71 Å", "O3": "1 Al at 1.76 Å, 1 Ta at 1.99 Å (Al–O–Ta 144°) and 2 Eu at 2.51 and 3.48 Å"}, "shortest_distances_of_other_pairs_Å": {"Al–Ta": 3.42, "Eu–Ta": 3.51, "Ta–Ta": 3.72}, "lowest_mixture_of_other_formulas": [{"formula": "Eu2AlTaO6", "space_group": "Fm-3m", "share_of_atoms": 0.417, "formation_energy_eV_per_atom": -3.331, "structure_is_from": "the Materials Project"}, {"formula": "EuTa2O6", "space_group": "Pnma", "share_of_atoms": 0.375, "formation_energy_eV_per_atom": -3.284, "structure_is_from": "the Materials Project"}, {"formula": "Al2O3", "space_group": "R-3c", "share_of_atoms": 0.208, "formation_energy_eV_per_atom": -3.308, "structure_is_from": "the Materials Project"}], "energy_above_that_mixture_meV_per_atom": 11}, "structure": {"cell": {"a": 6.864, "b": 9.09, "c": 7.434, "beta": 114.54}, "sites": [["Eu", "4e", 0, 0.3307, 0.25], ["Al", "4e", 0, 0.6848, 0.25], ["Ta", "4a", 0, 0, 0], ["O", "4e", 0, 0.0648, 0.25], ["O", "8f", 0.0944, 0.2051, 0.6064], ["O", "8f", 0.1961, 0.4378, 0.9069]], "relaxed_in": "r²SCAN", "before_relaxation": {"source": "a guess, made by putting other elements into another crystal's structure, and relaxing or resizing it with learned potentials", "space_group": "C2/c", "cell": {"a": 6.861, "b": 9.064, "c": 7.457, "beta": 114.52}, "sites": [["Eu", "4e", 0, 0.3304, 0.25], ["Al", "4e", 0, 0.6842, 0.25], ["Ta", "4a", 0, 0, 0], ["O", "4e", 0, 0.0637, 0.25], ["O", "8f", 0.0944, 0.2064, 0.606], ["O", "8f", 0.1952, 0.4381, 0.9079]]}}, "notes_on_the_results": {"notes": ["The lowest orders that were compared lie within 1 meV per magnetic atom of each other, so in this method the crystal would order only below about 10 K, if at all, unless other pairs of spins couple more strongly.", "Through its 9 O, Eu shares edges with 4 Eu, 3 Al and 4 Ta, and corners with 2 Al and 2 Ta. Through its 4 O, Al shares edges with 3 Eu, and corners with 2 Eu and 4 Ta. Through its 6 O, Ta shares edges with 4 Eu, and corners with 2 Eu, 4 Al and 2 Ta (Ta–O–Ta 145°).", "The formation energy is relative to distorted bcc Eu (antiferromagnetic in r²SCAN), fcc Al, bcc Ta and O₂ molecules.", "The relaxed crystal is itself among the listed phases, one built by analogy with a form of CaAlTaO₅.", "The magnetic order is undecided, since the lowest states are too close to rank with confidence.", "The gap depends on the order: in r²SCAN and on the same k-points, another state, with opposed spins and no net moment, has a gap that is 0.07 eV wider.", "The band gap is direct, at Γ. Both edges of the gap belong to the majority spin. The valence bands are as high at the zone-boundary point k = (0, 1, 0), to within 0.01 eV. r²SCAN puts europium's filled 4f states too high, so the real gap may be much wider than r²SCAN's. Here k is in the reciprocal axes of the conventional cell."]}, "run_times": {"relaxation_and_ground_state": ["The learned potential PET-OMat, first guess at the structure, which DFT may not use (16 atoms): 9 s on 4 vCPUs (AMD EPYC).", "r²SCAN single point, 7 runs (16 atoms, spin-polarised): from 8 s (45 k-points) to 12 s (63 k-points, light settings) on 4 vCPUs (AMD EPYC), summing to 66 s.", "r²SCAN single point, 11 runs (spin-polarised): from 7 s (32 atoms, 32 k-points, light settings) to 13 s (16 atoms, 175 k-points) on 16 vCPUs (AMD EPYC), summing to 1.8 min.", "r²SCAN relaxation (16 atoms, 100 k-points, spin-polarised, 6 steps): 13 s on 16 vCPUs (AMD EPYC).", "r²SCAN single point with band energies, 3 runs (16 atoms, spin-polarised): from 8 s (63 k-points, bands at 15 k-points) to 15 s (175 k-points, bands at 176 k-points) on 16 vCPUs (AMD EPYC), summing to 33 s.", "r²SCAN+SOC single point with band energies, 2 runs (16 atoms, 63 k-points): 13 s (bands at 15 k-points) and 22 s (with a search for the band edges over many further k-points) on 16 vCPUs (AMD EPYC).", "Together these used 55 vCPU-minutes."]}}